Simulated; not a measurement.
{"formula": "Ce3BiO4Cl4", "space_group": "Pmm2", "property": "effective masses", "method": {"name": "r²SCAN+U without spin–orbit coupling or phonons, as the bare bands' conductivity masses, averaged over each edge's carriers at 300 K", "program": "The DFT code and BoltzTraP2 26.3.1"}, "notes": ["A carrier's mass is the harmonic mean over directions.", "The distance to the next band is the least at one k-point, among the states within 0.1 eV of the edge.", "A density-of-states mass is that of one band with both spins which would hold as many carriers.", "Spin–orbit coupling on its heavy atoms can change the masses markedly.", "The moments are held in their order, which a real crystal may have lost at 300 K. Another order, even of nearly the same energy, can halve or double a heavy mass.", "Values are capped at 50 mₑ. A heavier mass is only rough, and the interpolation's noise can make it far too light.", "These masses can depend strongly on the U, and with the same U two codes differed by a quarter in one of our tests. Real carriers in such a crystal may hop as small polarons, which are left out.", "Coordinates of k are in the reciprocal axes of the conventional cell.", "The remaining notes are on the crystal's structure and ground state.", "In our tests on UO₂, CeO₂ and CeF₃, the gap in r²SCAN+U was about 1 to 3 eV too narrow (against the measured gaps in Chen and Kaltsoyannis, J. Phys. Chem. C 126, 11426, 2022; Lukens et al., Chemical Science, 2023; and Itoh et al., Journal of Luminescence, 2009).", "With spin–orbit coupling a gap in r²SCAN+U is usually too narrow, so it needn't be nearer the real one than the gap without.", "r²SCAN+U can choose the wrong magnetic order, or give one to a crystal that really has none."], "caution": "Some of these results are doubtful; see the notes after them.", "structure": {"cell": {"a": 4.022, "b": 8.081, "c": 7.061}, "sites": [["Ce", "1a", 0, 0, 0], ["Ce", "2h", 0.5, 0.2482, 0.3567], ["Bi", "1b", 0, 0.5, 0.0224], ["O", "1c", 0.5, 0, 0.1813], ["O", "1d", 0.5, 0.5, 0.1765], ["O", "2g", 0, 0.2572, 0.1771], ["Cl", "1a", 0, 0, 0.5337], ["Cl", "1b", 0, 0.5, 0.5338], ["Cl", "2h", 0.5, 0.2355, 0.8064]], "relaxed_in": "r²SCAN+U (U = 1 eV on Ce)", "starting_structure": "a calculated one, made by putting other elements into a structure from the Materials Project or the Crystallography Open Database and relaxing it with the learned potential PET-OMat"}, "values": {"electron_mass_mₑ": 2.9, "electron_masses_by_direction_mₑ": {"along a": 2.0, "along b": 2.2, "along c": 16}, "electron_density_of_states_mass_mₑ": 2.0, "effective_density_of_conduction_states_at_300_K_per_cm3": 7.1e+19, "conduction_bottom_at": "Γ", "distance_to_the_next_conduction_band_of_its_spin_eV": 0.18, "distance_to_the_conduction_bottom_of_the_other_spin_eV": 0.41, "hole_mass_mₑ": "over 50", "hole_masses_by_direction_mₑ": {"along b": 19, "along a": "over 50", "along c": "over 50"}, "hole_density_of_states_mass_mₑ": 15, "effective_density_of_valence_states_at_300_K_per_cm3": 1.4e+21, "valence_top_at": "Γ", "distance_to_the_next_valence_band_of_its_spin_eV": 0.0, "distance_to_the_valence_top_of_the_other_spin_eV": 2.39}, "ground_state": {"method": "r²SCAN+U", "program": "dft", "energy_above_hull_meV_per_atom": 0, "magnetic_order": "ferromagnetic", "kind_of_order_is_decided_in_this_method": false}, "notes_on_the_results": {"notes": ["Holes, whose edge lies at Γ: 19.2 mₑ along b, 170 along a and 580 along c, with a harmonic mean of 50. Their density-of-states mass, that of one band with both spins which would hold as many carriers as all their valleys do, is 14.9 mₑ. At the edge's own wavevector, the next band of its spin lies 0.12 eV lower. Among the states within 0.1 eV of the edge, that vertical distance falls to zero. The other spin's edge lies about 2.39 eV lower.", "HSE06 puts the conduction bottom at zone-boundary point k = (0, 0.5, 0.5), so the electrons' masses may differ from these.", "HSE06 puts the valence top at zone-boundary point k = (0, 0, 0.5), so the holes' masses may differ from these.", "The gap of these bands, 1.49 eV, is well under HSE06's, 3.25, so their edges may be other states than the real ones, or have other shapes.", "The conduction band may be cerium's 4f, which r²SCAN misplaces.", "The remaining notes are on the crystal's structure and ground state.", "The magnetic order is undecided, since the lowest states are too close to rank with confidence.", "The gap depends on the order: in r²SCAN+U and on the same k-points, another state, with opposed spins and no net moment, has a gap that is 0.10 eV wider."], "on_the_method": {"known_error": "We have no test on magnets or on bands as narrow as its holes', whose masses depend strongly on the functional and the U, and whose real carriers often hop as small polarons."}}, "run_times": {"this_property": ["r²SCAN+U single point with band energies, 4 runs (12 atoms, 200 k-points, spin-polarised): from 65 s (bands at 129 k-points) to 3.8 min (bands at 320 k-points) on 16 vCPUs, summing to 10 min.", "BoltzTraP2, band interpolation and Boltzmann transport (12 atoms, 12 bands, 159 irreducible k-points): 8 s on 4 vCPUs (AMD EPYC).", "Together these used 2.7 vCPU-hours."]}}